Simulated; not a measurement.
{"formula": "Ti4InAlN2", "space_group": "P-6m2", "property": "orbital make-up of the electronic states", "method": {"name": "r²SCAN, with Löwdin's projections of the states", "program": "our DFT code", "known_error": "In our tests on 61 crystals, our DFT code and VASP agreed within 0.05 eV on a centre and 1 point on a share nine times in ten, but another choice of orbitals often changes a share by 10 to 60% of itself, and typically moves a centre by 0.1 eV, or by 0.3 for an early metal's d and 0.7 for a metal's p."}, "notes": ["Our DFT code projects the states on free atoms' orbitals, made orthogonal by Löwdin's method, and our own script averages over energy, so counts and shares are approximate.", "A shell's centre is the mean energy of the middle 80% of its filled states, over all its element's atoms, and its marks are the means around their 10% and 90% points. Its count includes its share of the bonds, so a formally empty shell has one too.", "What a shell has below the lowest energy that is counted, as in the 2s bands of N, O and F, is left out, so its count can be short.", "Energies are from the Fermi level, and states are counted down to −12 eV, or −17 for In 5s. A shell may have gaps between its marks, so its centre is a mean and needn't be a level. Weight in a distant band can pull a mark far out, and the centre too.", "Densities of states are of both spins, and are converged to about 5%, except beside narrow peaks and in dips. Those at the Fermi level are averaged over about 0.1 eV, so beside a steep edge they take in its tail.", "The rest of the states lies in shells that aren't named, such as most elements' outer s, or in no orbital, as between the atoms. Most metals' empty p shells aren't projected on, so their neighbours' counts and shares take in part of that weight.", "These states are calculated without spin–orbit coupling, which would split In 5p."], "structure": {"cell": {"a": 3.025, "c": 13.819}, "sites": [["Ti", "2g", 0, 0, 0.3391], ["Ti", "2h", "1/3", "2/3", 0.1739], ["In", "1a", 0, 0, 0], ["Al", "1d", "1/3", "2/3", 0.5], ["N", "2i", "2/3", "1/3", 0.2554]], "relaxed_in": "r²SCAN", "starting_structure": "a calculated one from the Open Quantum Materials Database"}, "values": {"filled_shells": {"Ti 3d": {"electrons_per_atom": 2.7, "centre_eV": -2.51, "lower_mark_eV": -6.0, "upper_mark_eV": -0.4}, "In 5s": {"electrons_per_atom": 1.1, "centre_eV": -6.05, "lower_mark_eV": -9.5, "upper_mark_eV": -2.2}, "In 5p": {"electrons_per_atom": 2.3, "centre_eV": -3.43, "lower_mark_eV": -7.7, "upper_mark_eV": -1.3}, "Al 3p": {"electrons_per_atom": 2.4, "centre_eV": -2.93, "lower_mark_eV": -6.7, "upper_mark_eV": -1.2}, "N 2p": {"electrons_per_atom": 4.1, "centre_eV": -5.62, "lower_mark_eV": -6.8, "upper_mark_eV": -4.7}}, "states_at_the_fermi_level_per_eV_per_atom": 0.48, "mean_states_per_eV_per_atom_in_ranges_from_the_fermi_level": {"−1.5 to 0 eV": 0.46, "−0.3 to 0 eV": 0.45, "0 to 0.3 eV": 0.47, "0 to 1.5 eV": 0.68}, "shares_at_the_fermi_level_percent": {"Ti 3d": 86, "Al 3p": 4, "In 5p": 3, "N 2p": 2, "the rest": 5}, "states_at_the_fermi_level_per_eV_per_atom_of_its_element": {"Ti 3d": 0.83, "In 5s": 0.008, "In 5p": 0.12, "Al 3p": 0.15, "N 2p": 0.04}}, "ground_state": {"method": "r²SCAN", "program": "our DFT code", "energy_above_hull_meV_per_atom": 6, "magnetic_order": "none"}, "notes_on_the_results": {"notes": ["Within 1.5 eV of the Fermi level the density of states, per eV and atom and averaged over about 0.1 eV, is highest (1.07) at +1.25 eV. Within 1.5 eV of the Fermi level it is lowest (0.28) at −0.60 eV."]}, "run_times": {"this_property": ["Our DFT code, r²SCAN single point with density of states (8 atoms, 507 k-points, 3,125-point k-mesh for the density of states): 49 s on 4 vCPUs (AMD EPYC)."]}}